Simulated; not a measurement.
{"formula": "LiY(BH4)4", "space_group": "P-42m", "property": "Seebeck coefficient against doping and temperature", "of": {"carriers": "holes"}, "method": {"name": "Boltzmann equation at a constant relaxation time, on HSE06's bands with spin–orbit coupling, as our own script fitted them to its levels and r²SCAN's", "program": "The DFT code and BoltzTraP2 26.3.1", "known_error": "In our only tests with gaps over 1 eV in r²SCAN, on three oxides and TiCoSb, whose gaps reach 2.2 eV, it fell short of all 14 measured coefficients, typically by a third."}, "notes": ["BoltzTraP2 interpolated the bands from 125 k-points that symmetry leaves distinct, and misses further points near the edges by about 1 meV.", "Each mass is that of one parabolic band with as many holes and the same conductivity or Seebeck coefficient.", "The values without an axis are for grains of all orientations side by side.", "While one sign of carrier conducts, the coefficient depends on how the relaxation time changes with energy, and not on its length. The second set of values has scattering in proportion to the density of states, which in doped crystals missed measurements by more, nearly always falling short, and sometimes had the wrong sign.", "Doping only moves the Fermi level in the static crystal's bands, which is crude at 10²¹ per cm³. Phonon drag and polarons are left out, and whether the crystal can be so doped or so heated isn't calculated.", "The remaining notes are on the crystal's structure and ground state.", "The gap in r²SCAN+rVV10 is typically 20 to 30% too narrow, by our tests."], "caution": "Some of these results are doubtful; see the notes after them.", "structure": {"cell": {"a": 6.127, "c": 5.538}, "sites": [["Li", "1a", 0, 0, 0], ["Y", "1d", 0.5, 0.5, 0], ["B", "4n", 0.2517, 0.2517, 0.2197], ["H", "4n", 0.131, 0.131, 0.3258], ["H", "4n", 0.2344, 0.2344, 0.9974], ["H", "8o", 0.2131, 0.4442, 0.2664]], "relaxed_in": "r²SCAN+rVV10", "starting_structure": "a calculated one from the Materials Project"}, "values": {"net_doping_per_cm3": [1e+18, 1e+19, 1e+20, 1e+21], "seebeck_coefficient_microvolt_per_K": {"300 K": [665, 467, 274, 109], "600 K": [750, 552, 355, 164], "900 K": [793, 594, 396, 202]}, "seebeck_coefficient_with_scattering_by_density_of_states_microvolt_per_K": {"300 K": [585, 389, 204, 65], "600 K": [688, 490, 295, 114], "900 K": [740, 542, 344, 154]}, "seebeck_coefficient_by_axis_microvolt_per_K": {"a": {"300 K": [664, 466, 272, 106], "600 K": [747, 549, 351, 161], "900 K": [789, 591, 393, 198]}, "c": {"300 K": [668, 471, 278, 117], "600 K": [757, 558, 361, 170], "900 K": [798, 600, 402, 207]}}, "conductivity_over_relaxation_time_1e18_per_ohm_m_s": {"300 K": [0.014, 0.14, 1.4, 13], "600 K": [0.012, 0.12, 1.2, 11], "900 K": [0.0096, 0.096, 0.95, 8.8]}, "conductivity_over_relaxation_time_by_axis_1e18_per_ohm_m_s": {"a": {"300 K": [0.014, 0.14, 1.4, 12], "600 K": [0.011, 0.11, 1.1, 10], "900 K": [0.0091, 0.091, 0.9, 8.3]}, "c": {"300 K": [0.014, 0.14, 1.4, 14], "600 K": [0.013, 0.13, 1.3, 12], "900 K": [0.011, 0.1, 1.0, 9.7]}}, "fermi_level_below_the_valence_band_top_eV": {"300 K": [-0.13, -0.07, 0.0, 0.09], "600 K": [-0.32, -0.2, -0.08, 0.06], "900 K": [-0.54, -0.36, -0.18, 0.01]}, "conductivity_mass_in_electron_masses": {"300 K": [2.1, 2.1, 2.1, 2.2], "600 K": [2.4, 2.4, 2.4, 2.6], "900 K": [2.9, 2.9, 3.0, 3.2]}, "seebeck_mass_in_electron_masses": {"300 K": [3.8, 3.8, 3.8, 4.0], "600 K": [3.7, 3.7, 3.6, 3.5], "900 K": [3.4, 3.4, 3.4, 3.2]}, "highest_power_factor_over_relaxation_time_1e10_W_per_m_K2_s": {"300 K": 16, "600 K": 29, "900 K": 36}, "doping_at_that_power_factor_per_cm3": {"300 K": 7e+20, "600 K": 9e+20, "900 K": 1e+21}, "seebeck_coefficient_at_that_power_factor_microvolt_per_K": {"300 K": 130, "600 K": 174, "900 K": 202}, "gap_of_these_bands_eV": 6.92}, "ground_state": {"method": "r²SCAN+rVV10", "program": "dft", "energy_above_hull_meV_per_atom": 15, "magnetic_order": "none"}, "notes_on_the_results": {"notes": ["The bands are r²SCAN's, corrected by a fit to HSE06's own levels at 57 k-points. Near the edges the fit misses a point that is left out of it by about 2 meV, on average.", "The bands have a gap of 6.92 eV, against a gap of 6.06 eV in r²SCAN with spin–orbit coupling.", "Within 0.3 eV of their top, the valence bands have maxima at M (one valley), at R (2 valleys, 0.02 eV lower) and at A (one valley, in one spin–orbit branch, 0.28 eV lower). Valleys with a barrier of under 15 meV between them count as one. Where the coupling parts the spins, a valley that is named for a point may lie beside it.", "The highest power factor is sought among the dopings of 10¹⁷ to 10²¹ per cm³ that give the coefficient the carriers' own sign, and leave the Fermi level within 0.5 eV of the gap. At 900 K it is still rising at one of those limits."]}, "run_times": {"this_property": ["r²SCAN single point, 2 runs (22 atoms): 9 s (48 k-points) and 15 s (180 k-points) on 4 vCPUs (AMD EPYC).", "r²SCAN single point with band energies (22 atoms, 48 k-points, bands at 55 k-points): 6 s on 16 vCPUs (AMD EPYC).", "r²SCAN single point with band energies, 2 runs (22 atoms, 48 k-points): 10 s (bands at 23 k-points) and 12 s (bands at 30 k-points) on 4 vCPUs (AMD EPYC).", "r²SCAN+SOC single point with band energies, 4 runs (22 atoms, 48 k-points): from 6 s (bands at 9 k-points) to 28 s (bands at 118 k-points) on 16 vCPUs (AMD EPYC), summing to 55 s.", "Gaussian-process model of a hybrid's correction to the bands, 3 runs: 1 to 4 s each on 4 vCPUs (AMD EPYC), summing to 7 s.", "HSE06+SOC single point with band energies, 2 runs (22 atoms, 36 k-points, light settings): 71 s (bands at 20 k-points) and 94 s (bands at 28 k-points) on 16 vCPUs (AMD EPYC).", "BoltzTraP2, band interpolation and Boltzmann transport (22 atoms, 26 bands, 125 irreducible k-points): 6 s on 4 vCPUs (AMD EPYC).", "BoltzTraP2, band interpolation and search for valleys (22 atoms, 26 bands, 125 irreducible k-points): 2 s on 4 vCPUs (AMD EPYC).", "Together these used 64 vCPU-minutes."]}}